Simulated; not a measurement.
{"material": "amorphous Al₂Si₂O₇ on monolayer MoSe₂", "family": "amorphous insulators on monolayer channels", "design": {"channel": "MoSe2", "host": "Si", "guest": "Al", "share": 0.5, "nitrogen": 0}, "what": "one cell of amorphous Al₂Si₂O₇", "formula": "Al22O77Si22", "method": "Quenched from the melt with the learned potential PET-MAD, which also gave the vibrations, and relaxed with its cell in r²SCAN (our DFT code). The gap with vibrations is from one snapshot, so its difference from the gap at rest is noisy. A gap is at Γ. It passes over one filled level for every 20 anions, and up to as many empty ones that are spread over fewer than ten atoms. The optical permittivity is from r²SCAN in VASP.", "check_against_measurements": {"summary": "This method failed its check, against 20 barriers for holes by photoemission on MoS₂ and WS₂ of one or more layers. A change of insulator was 1.31 eV off (root mean square), where 0.5 was allowed and predicting no change gives 1.28. The values were 1.0 eV off, and the worst, one each of TiO₂ and ZnO, 2.5 eV. Three changes of channel on silica were 0.95 eV off, against 0.57. Six conduction edges by internal photoemission were from 0.4 eV too low to 1.4 eV too high. These figures are from before hydrogen was tethered to the anions in the melt. The channel's gap, which the barrier for electrons subtracts, is unchecked, as are the density, the permittivity and the bonds.", "properties": {}}, "caveats": ["By our own rule, a cell is partly crystallised if its cations' strongest Bragg peak is over half a perfect crystal's. Glassy ones have 0.15 to 0.4 of it, and some lie between.", "The hybrid's gaps of these glasses can miss those of real films by about 2 eV either way. Silica's is 9.9 eV against a measured 8.9 (Afanas'ev and Stesmans, 2000)."], "quench_ps": 13.8, "partly_crystallised": false, "density_g_cm3": 2.332, "optical_permittivity_zz": 2.25, "gap_ev": {"r2scan": 4.85, "hse06": 5.946, "dielectric_dependent_pbe0": 8.693, "dielectric_dependent_pbe0_with_vibrations": 8.47}, "cations": {"Al": {"anions_around": 4.136, "median_bond_angstrom": 1.778}, "Si": {"anions_around": 4.0, "median_bond_angstrom": 1.62}}, "largest_force_left_ev_angstrom": 0.039, "structure_from_learned_potential": {"lattice_angstrom": [[12.007, 0.0, 0.0], [0.0, 12.007, 0.0], [0.0, 0.0, 12.007]], "sites_fractional": [["O", 0.3519, 0.7376, 0.2564], ["Al", 0.6204, 0.1988, 0.1169], ["O", 0.4054, 0.002, 0.9316], ["O", 0.7373, 0.7104, 0.1248], ["Al", 0.6324, 0.7918, 0.1732], ["O", 0.1234, 0.3464, 0.4584], ["Al", 0.0072, 0.9549, 0.9439], ["O", 0.4087, 0.5451, 0.3844], ["O", 0.2623, 0.8307, 0.6136], ["Al", 0.565, 0.5103, 0.7382], ["O", 0.6922, 0.861, 0.4819], ["O", 0.8044, 0.5637, 0.4663], ["O", 0.8241, 0.411, 0.3096], ["O", 0.2006, 0.6305, 0.3799], ["O", 0.5411, 0.3013, 0.0332], ["O", 0.1608, 0.0304, 0.6274], ["O", 0.3586, 0.604, 0.0829], ["O", 0.9169, 0.223, 0.0822], ["Si", 0.8633, 0.2586, 0.5544], ["Si", 0.1495, 0.8989, 0.6007], ["O", 0.2765, 0.2041, 0.5465], ["O", 0.8159, 0.6355, 0.9394], ["O", 0.2792, 0.4311, 0.5585], ["O", 0.5555, 0.2781, 0.6417], ["O", 0.7447, 0.69, 0.6263], ["Al", 0.0513, 0.4389, 0.5463], ["Si", 0.8515, 0.1227, 0.0187], ["O", 0.162, 0.2296, 0.725], ["Al", 0.7705, 0.8742, 0.3599], ["Al", 0.2102, 0.2842, 0.0047], ["O", 0.0095, 0.3719, 0.2001], ["Si", 0.5746, 0.2734, 0.7723], ["O", 0.7425, 0.2874, 0.4935], ["Al", 0.9496, 0.8845, 0.4705], ["Si", 0.019, 0.2395, 0.1673], ["O", 0.8871, 0.7715, 0.3972], ["O", 0.5346, 0.1169, 0.1925], ["Si", 0.3371, 0.4782, 0.1301], ["O", 0.5656, 0.7323, 0.2888], ["Si", 0.1676, 0.3539, 0.7761], ["O", 0.3327, 0.0944, 0.7373], ["O", 0.8622, 0.5246, 0.1196], ["O", 0.9362, 0.9609, 0.8154], ["Si", 0.3229, 0.498, 0.665], ["O", 0.2641, 0.6181, 0.6767], ["Si", 0.9388, 0.8638, 0.7299], ["O", 0.8871, 0.7527, 0.791], ["Al", 0.1921, 0.8449, 0.9364], ["O", 0.0214, 0.5771, 0.5181], ["Al", 0.5536, 0.9845, 0.2286], ["Si", 0.3071, 0.7442, 0.7094], ["O", 0.3989, 0.7486, 0.4468], ["O", 0.4958, 0.1878, 0.8422], ["O", 0.0613, 0.8379, 0.6853], ["O", 0.4535, 0.5146, 0.6538], ["Si", 0.727, 0.825, 0.6038], ["Al", 0.5554, 0.7689, 0.7834], ["O", 0.6588, 0.3182, 0.1994], ["O", 0.3278, 0.3891, 0.0259], ["O", 0.7774, 0.1712, 0.312], ["O", 0.5268, 0.8831, 0.1191], ["O", 0.0888, 0.8914, 0.481], ["O", 0.3408, 0.3219, 0.3787], ["Al", 0.5851, 0.4133, 0.1197], ["Si", 0.8321, 0.2444, 0.8012], ["O", 0.2294, 0.4747, 0.2067], ["O", 0.3218, 0.2112, 0.9322], ["O", 0.4556, 0.4399, 0.1947], ["Si", 0.8936, 0.1222, 0.3535], ["O", 0.1491, 0.9815, 0.9381], ["O", 0.9204, 0.377, 0.5678], ["Al", 0.4461, 0.8788, 0.9959], ["Si", 0.7622, 0.5955, 0.0617], ["Al", 0.7753, 0.6535, 0.7933], ["O", 0.2568, 0.779, 0.8282], ["O", 0.8439, 0.1999, 0.6736], ["O", 0.6984, 0.266, 0.8147], ["O", 0.0434, 0.801, 0.9586], ["O", 0.1646, 0.6847, 0.1574], ["O", 0.6563, 0.8535, 0.7121], ["O", 0.9968, 0.1524, 0.2713], ["Al", 0.9635, 0.4731, 0.7823], ["Si", 0.3301, 0.6493, 0.3848], ["O", 0.5243, 0.3928, 0.8286], ["Al", 0.4469, 0.4121, 0.3471], ["Si", 0.7756, 0.5583, 0.5932], ["O", 0.0829, 0.4308, 0.6995], ["O", 0.9157, 0.0071, 0.0418], ["O", 0.8637, 0.8767, 0.6097], ["Si", 0.2919, 0.7127, 0.1319], ["O", 0.02, 0.5697, 0.8693], ["O", 0.6651, 0.4774, 0.6205], ["O", 0.6287, 0.6292, 0.7953], ["O", 0.6513, 0.5207, 0.0536], ["O", 0.8786, 0.9823, 0.3806], ["O", 0.9894, 0.5642, 0.2899], ["O", 0.4398, 0.746, 0.7054], ["O", 0.2914, 0.4128, 0.7701], ["Al", 0.9299, 0.624, 0.4198], ["Al", 0.1384, 0.5793, 0.2579], ["Al", 0.9633, 0.6897, 0.9114], ["Si", 0.3814, 0.1086, 0.8603], ["O", 0.8455, 0.5439, 0.7124], ["O", 0.3069, 0.8172, 0.0445], ["O", 0.9257, 0.168, 0.4768], ["O", 0.1312, 0.3469, 0.9032], ["O", 0.6904, 0.911, 0.2465], ["O", 0.8657, 0.1498, 0.8868], ["O", 0.1409, 0.226, 0.1133], ["Al", 0.7217, 0.3091, 0.334], ["Al", 0.6212, 0.3553, 0.5395], ["O", 0.7221, 0.1262, 0.0493], ["O", 0.5307, 0.7988, 0.918], ["Al", 0.4341, 0.3183, 0.9374], ["Si", 0.4602, 0.7992, 0.3364], ["Si", 0.9134, 0.461, 0.2275], ["Si", 0.2333, 0.139, 0.6556], ["O", 0.4679, 0.9303, 0.3331], ["Si", 0.2538, 0.3218, 0.4792], ["O", 0.5794, 0.3717, 0.4005], ["O", 0.8955, 0.3569, 0.826]]}, "structure_after_r2scan": {"lattice_angstrom": [[11.923, 0.035, 0.133], [0.035, 11.99, 0.444], [0.133, 0.444, 12.191]], "sites_fractional": [["O", 0.3484, 0.732, 0.25], ["Al", 0.6269, 0.1977, 0.1258], ["O", 0.4078, 0.0035, 0.9415], ["O", 0.7329, 0.7123, 0.1195], ["Al", 0.6351, 0.7901, 0.1812], ["O", 0.1229, 0.3562, 0.4706], ["Al", 0.0033, 0.9482, 0.9363], ["O", 0.4123, 0.5405, 0.3636], ["O", 0.2692, 0.8396, 0.6154], ["Al", 0.5656, 0.5149, 0.7325], ["O", 0.6952, 0.866, 0.483], ["O", 0.8027, 0.5702, 0.4643], ["O", 0.8146, 0.4144, 0.3125], ["O", 0.1945, 0.6094, 0.369], ["O", 0.5496, 0.3008, 0.0338], ["O", 0.1696, 0.0396, 0.6264], ["O", 0.3605, 0.602, 0.0835], ["O", 0.9288, 0.2165, 0.0757], ["Si", 0.8633, 0.262, 0.5562], ["Si", 0.1562, 0.9102, 0.6009], ["O", 0.284, 0.2241, 0.5667], ["O", 0.8106, 0.6391, 0.9354], ["O", 0.2846, 0.4511, 0.5468], ["O", 0.5491, 0.284, 0.6437], ["O", 0.7526, 0.689, 0.6237], ["Al", 0.0466, 0.4468, 0.5501], ["Si", 0.859, 0.1171, 0.0238], ["O", 0.1509, 0.2262, 0.7348], ["Al", 0.7745, 0.8832, 0.3616], ["Al", 0.213, 0.2911, 0.0057], ["O", 0.9989, 0.3735, 0.1951], ["Si", 0.5736, 0.2767, 0.7708], ["O", 0.7402, 0.2884, 0.5004], ["Al", 0.9571, 0.8858, 0.4691], ["Si", 0.019, 0.2432, 0.1662], ["O", 0.8939, 0.7797, 0.3948], ["O", 0.532, 0.1147, 0.1952], ["Si", 0.3358, 0.4725, 0.1258], ["O", 0.5628, 0.726, 0.2948], ["Si", 0.1648, 0.3511, 0.7745], ["O", 0.33, 0.1004, 0.7516], ["O", 0.8588, 0.5312, 0.1191], ["O", 0.9262, 0.955, 0.813], ["Si", 0.3243, 0.5026, 0.6575], ["O", 0.2655, 0.6212, 0.6778], ["Si", 0.9398, 0.8655, 0.727], ["O", 0.8935, 0.7462, 0.7823], ["Al", 0.1915, 0.8387, 0.9303], ["O", 0.0172, 0.5863, 0.5171], ["Al", 0.5487, 0.9786, 0.2264], ["Si", 0.3091, 0.7445, 0.7102], ["O", 0.3815, 0.7311, 0.4407], ["O", 0.4964, 0.1908, 0.8491], ["O", 0.0668, 0.8486, 0.6884], ["O", 0.4562, 0.5195, 0.6477], ["Si", 0.7327, 0.8251, 0.6027], ["Al", 0.5569, 0.7666, 0.7869], ["O", 0.6563, 0.3158, 0.2038], ["O", 0.3322, 0.3921, 0.0208], ["O", 0.7723, 0.174, 0.3244], ["O", 0.5296, 0.881, 0.1197], ["O", 0.0951, 0.9057, 0.4843], ["O", 0.3359, 0.3243, 0.3819], ["Al", 0.5841, 0.41, 0.1175], ["Si", 0.8337, 0.2397, 0.8008], ["O", 0.2231, 0.4638, 0.1974], ["O", 0.3232, 0.213, 0.941], ["O", 0.4521, 0.4278, 0.19], ["Si", 0.8923, 0.1294, 0.3618], ["O", 0.1463, 0.975, 0.9235], ["O", 0.9142, 0.3838, 0.5653], ["Al", 0.451, 0.8754, 0.9983], ["Si", 0.7568, 0.6006, 0.0591], ["Al", 0.777, 0.6514, 0.7873], ["O", 0.2553, 0.7711, 0.8274], ["O", 0.8542, 0.1987, 0.6776], ["O", 0.6992, 0.2656, 0.8061], ["O", 0.0407, 0.7928, 0.953], ["O", 0.1628, 0.6796, 0.1523], ["O", 0.6642, 0.8473, 0.7124], ["O", 0.9943, 0.1579, 0.2749], ["Al", 0.9636, 0.47, 0.7892], ["Si", 0.3231, 0.6352, 0.3738], ["O", 0.5254, 0.3942, 0.8261], ["Al", 0.4476, 0.4062, 0.3415], ["Si", 0.783, 0.5571, 0.5929], ["O", 0.0791, 0.433, 0.6992], ["O", 0.9223, 0.9984, 0.0419], ["O", 0.8691, 0.8778, 0.6058], ["Si", 0.2916, 0.7086, 0.1287], ["O", 0.0155, 0.5616, 0.8742], ["O", 0.6688, 0.4782, 0.6211], ["O", 0.629, 0.626, 0.7935], ["O", 0.6472, 0.5246, 0.054], ["O", 0.8806, 0.9889, 0.3857], ["O", 0.984, 0.5608, 0.2885], ["O", 0.4432, 0.7451, 0.7095], ["O", 0.2905, 0.4047, 0.7556], ["Al", 0.9295, 0.6289, 0.4134], ["Al", 0.134, 0.5668, 0.2502], ["Al", 0.9622, 0.684, 0.9076], ["Si", 0.38, 0.1127, 0.8701], ["O", 0.8475, 0.5398, 0.7141], ["O", 0.3077, 0.8144, 0.038], ["O", 0.9259, 0.1753, 0.4788], ["O", 0.1324, 0.3488, 0.9017], ["O", 0.6898, 0.9075, 0.2494], ["O", 0.8608, 0.1421, 0.8911], ["O", 0.1456, 0.2347, 0.1201], ["Al", 0.7143, 0.3095, 0.3396], ["Al", 0.621, 0.3623, 0.5407], ["O", 0.7321, 0.1236, 0.0681], ["O", 0.5314, 0.7987, 0.917], ["Al", 0.4413, 0.3155, 0.9411], ["Si", 0.4521, 0.7888, 0.335], ["Si", 0.9062, 0.4637, 0.2284], ["Si", 0.2328, 0.1458, 0.6674], ["O", 0.4586, 0.92, 0.329], ["Si", 0.255, 0.3353, 0.4863], ["O", 0.5785, 0.3703, 0.402], ["O", 0.8979, 0.3484, 0.8282]]}, "run_times": ["r²SCAN and HSE06 on the channel in our DFT code, 2 runs (3 to 12 atoms): 10 to 58 s each on 16 vCPUs (AMD EPYC).", "melt, quench and vibrations of the glass with PET-MAD, 6 runs (121 atoms): 1,973 to 2,787 s each on 4 vCPUs (AMD EPYC).", "r²SCAN relaxation of the glass in our DFT code, 6 runs (121 atoms): 88 to 274 s each on 16 vCPUs (AMD EPYC).", "levels of the glass in our DFT code, once with HSE06 and twice with dielectric-dependent PBE0, 6 runs (121 atoms): 221 to 248 s each on 16 vCPUs (AMD EPYC).", "melt and quench of the film with PET-MAD, 16 runs (155 atoms): 986 to 2,612 s each on 4 vCPUs (AMD EPYC, Intel Xeon).", "relaxation of the sheet on the film with PET-MAD and D3, 16 runs (191 atoms): 326 to 920 s each on 4 vCPUs (AMD EPYC, Intel Xeon).", "r²SCAN+rVV10 relaxation of the stack in our DFT code, 16 runs (191 atoms): 73 to 183 s each on 16 vCPUs (AMD EPYC, Intel Xeon)."]}